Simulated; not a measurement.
{"formula": "CdCr2Se4", "space_group": "Fd-3m", "property": "relaxed structure and ground state", "method": {"name": "LDA", "program": "dft", "in_general": "The crystal is relaxed with density functional theory in a plane-wave PAW code, using LDA, the local density approximation, with spin. DFT starts from a learned potential's guess (PET-MAD or PET-OMat) where that lies near the starting structure, and from the starting structure too where the guess goes far. A few collinear magnetic orders are tried wherever a moment survives, and the relaxation keeps the starting symmetry unless such an order lowers it. All this is at 0 K, for perfectly ordered crystals, without zero-point energy, spin–orbit coupling, a Hubbard U or long-range dispersion forces.", "caveats": ["The ground state's runs didn't search the filling of the open d or f shell, so a state of lower energy, perhaps with a gap, may have been missed.", "Its PAW files were made for PBE, and in tests two programs' LDA formation energies typically differed by 0.01 eV per atom, and by 0.02 in oxides."]}, "values": {"volume_Å3_per_atom": 20.99, "density_g_per_cm3": 6.02, "formation_energy_eV_per_atom": -0.422, "band_gap_eV": 0.0, "magnetic_order": "ferromagnetic", "net_spin_moment_μB_per_formula_unit": 6.0, "largest_atomic_spin_moment_μB": 2.73}, "structure": {"origin_choice": 2, "cell": {"a": 10.553}, "sites": [["Cd", "8a", 0.125, 0.125, 0.125], ["Cr", "16d", 0.5, 0.5, 0.5], ["Se", "32e", 0.2653, 0.2653, 0.2653]], "relaxed_in": "LDA", "starting_structure": "a measured one from the Crystallography Open Database", "before_relaxation": {"space_group": "Fd-3m", "origin_choice": 2, "cell": {"a": 10.74}, "sites": [["Cd", "8a", 0.125, 0.125, 0.125], ["Cr", "16d", 0.5, 0.5, 0.5], ["Se", "32e", 0.2644, 0.2644, 0.2644]]}}, "measured": ["Measured at an unlisted temperature: a = 10.740 Å (Raccah et al., Journal of Applied Physics, 1966; COD 9012053). The relaxed volume is 5.1% smaller. In the measured cell, the relaxed fractional coordinates put every atom within 0.02 Å of its measured place."], "notes_on_the_results": {"notes": ["Relaxed CdCr₂Se₄: space group Fd-3m, 14 atoms in the primitive cell, 20.99 Å³ per atom, 6.02 g/cm³", "Neighbours: Cd has 4 Se at 2.56 Å [CdSe₄ tetrahedron]. Cr has 6 Se at 2.49 Å [CrSe₆ octahedron, angles 82 to 98°]. Se has 3 Cr at 2.49 Å and 1 Cd at 2.56 Å. The shortest Cr–Cr distance is 3.73 Å.", "Formation energy: −0.422 eV per atom, from hcp Cd (space group P6_3/mmc), bcc Cr (space group Im-3m) and trigonal Se (space group P3_121).", "Magnetism: ferromagnetic, with a net moment of 6.00 μB per formula unit (μ₀M = 0.476 T). The moments within atomic spheres, whose radii are about 0.4 of each atom's shortest bond and so grow with it, are Cr 2.73, Se −0.05 μB.", "This is the lowest state found from six collinear starts. On the structure relaxed from parallel spins, rougher runs with fewer k-points give the states these energies in meV per Cr, by the share of Cr–Cr pairs that are opposed: parallel, 0; 1/4 at 3.73 Å and half at 6.46 Å, +8.4; 1/3 at 3.73 Å and 2/3 at 6.46 Å, +9.5; 2/3 at 3.73 Å and 1/3 at 6.46 Å, +42. With each relaxed and with the full k-points, the best other state lies 7.1 meV per Cr higher. The gap depends on that small lead: on the k-points of the final runs in LDA, the opposed order at +7.1 meV per Cr has a gap of about 0.5 eV, where this one has none. The list leaves out further states, from +58 up.", "Band gap (LDA): none, as the valence and conduction bands overlap, by at least 0.13 eV. The density of states at the Fermi level, averaged over about 0.1 eV, is 0.03 per eV per atom. Its spin polarisation is 57%, in favour of the majority spin. It only just counts as a half-metal: the majority spin has a gap of 0.49 eV, with the Fermi level 0.11 eV above the gap's lower edge. But the average reaches an edge of that gap, so the polarisation isn't a half-metal's 100% in the other spin, and the crystal may only be near one."]}, "run_times": {"this_calculation": ["LDA single point, 9 runs: from 14 s (14 atoms, 5×5×5 k-mesh, light settings) to 4.1 min (28 atoms, 64 k-points, spin-polarised, light settings) on 4 vCPUs (Intel Xeon), summing to 9.9 min.", "LDA single point, 2 runs (28 atoms, spin-polarised): 32 s (64 k-points, light settings) and 83 s (256 k-points) on 16 vCPUs (Intel Xeon).", "LDA relaxation, 2 runs (spin-polarised, 5 steps): 22 s (14 atoms, 5×5×5 k-mesh) and 87 s (28 atoms, 32 k-points) on 16 vCPUs (Intel Xeon).", "LDA single point with band energies, 3 runs (14 atoms, 8×8×8 k-mesh, spin-polarised): from 15 s (bands at 12 k-points) to 39 s (bands at 109 k-points) on 16 vCPUs (Intel Xeon), summing to 85 s.", "LDA single point with band energies (14 atoms, 8×8×8 k-mesh, bands at 7 k-points, spin-polarised): 71 s on 4 vCPUs (Intel Xeon).", "Together these used 2.1 vCPU-hours."]}}